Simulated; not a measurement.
{"film": "amorphous In–Ga–Zn oxide (In:Ga:Zn = 1:4:1)", "defect": "one H in an oxygen vacancy", "method": "Plane-wave PAW DFT in VASP 6.6.1, with the potentials In_d, Ga_d_GW, Zn, O and H, at 450 eV, in a periodic amorphous cell of about 72 metal atoms, made self-consistent at the one k-point (¼, ¼, ¼). Each run begins with a rough one in PBEsol, which in a charged cell gives a BRMIX warning, as it starts from neutral atoms. Every run is a single point at a structure that r²SCAN relaxed in our DFT code, in a cell that a learned potential had quenched. A defect's structure is a minimum from a search about one site. It needn't be the lowest there, nor its charge the stable one. The cell has one defect for about 100 O, and a uniform background cancels any charge. Its O are matched to the perfect film's by the least movement, which also names any vacant site, and a distance from the defect is from the nearest of that site and its H. r²SCAN and LAK are meta-GGAs, and HSE06 is a screened hybrid. A shift is a core electron's binding energy, as XPS sees it, less its element's mean in the perfect cell. An initial-state shift has no hole, and is that of the depth of r²SCAN's 1s level, for the metals too. A shift with the hole comes from the cost in total energy of taking an electron from one atom's O 1s, In 3d, Ga 2p or Zn 2p shell and out of the cell, while the valence electrons relax, without spin, and the atoms and the other core electrons are held. That cost less the 1s level's depth is set against its mean over eight O, or two atoms of that metal, drawn at random from the perfect cell, and the difference is added to the initial-state shift. A defect's cell is aligned with the perfect one on the levels of the half of the atoms that lie furthest from the defect. The atoms described are any hydroxyl's O, the nearest metal to any H on metal and, where electrons are trapped, the nearby metal or pair of metals whose spheres gain most s electrons in r²SCAN. Beside an H, those must also match the metals that hold the electrons in our DFT code. If that leaves no O or no metal, the most changed one is added, which is that within 4 Å whose 1s level the defect moves most, up or down. In, Ga and Zn count as bonded to O within 2.65, 2.35 and 2.5 Å, and to H within 2.45, 2.2 and 2.25, and H to O within 1.3. Sites with no such form, which can be most of them, give no value. Two sites that lead to one form count once, and a quantity is over those that have it in all its methods.", "film's_making": "The film is modelled by 8 cubic, periodic and stoichiometric cells of 174 atoms, with no surface and no hydrogen of their own. A learned potential cooled each from a melt, at 10 K/ps from 1,900 to 700 K, at no pressure. r²SCAN relaxed the cells to zero pressure, though a cube keeps a shear stress of about 1 GPa, and aged them: it put a vacancy (neutral, and +2) or a proton at each O, or a hydride beside each metal atom, relaxed, undid that and relaxed again, and kept any form that was over 0.04 eV lower with no O–O or metal–metal bond. A wider search can still find lower ones. A sputtered or ALD film isn't made so, and its structure may differ.", "known_errors": "An initial-state shift can have the wrong sign beside a defect: in our first 450 or so defects, r²SCAN's hole added 0.4 to 1.0 eV at a hydroxyl, and took 0.3 to 1.0 eV from a metal with trapped electrons, 0.2 ± 0.1 from a hydride's metal and 0.1 ± 0.2 from an O beside a vacancy. Beside a charged defect that was alone, with no free carriers, the shifts would be roughly 0.2 eV higher for each positive charge and lower for each negative one, which can be 100% of them, and that isn't added. The few drawn atoms leave the zero of the shifts with a hole unsure by about 0.04 eV, or 8% of a shift of 0.5 eV. In five defects' cells, a cutoff of 600 eV or four k-points moved r²SCAN's shifts by at most 0.01 eV, or 2% of their mean size. Between gases, such shifts were within about 5% of those of PySCF with all electrons, though each metal had only two or three gases. No larger cell was tried, and no second code has repeated a film.", "lab_check": "Against hydroxyls' measured O 1s shifts in eight crystalline hydroxides and oxyhydroxides, r²SCAN's were 14% (0.16 eV) off on average, mostly too small, which passes our bar of 25%. LAK's and HSE06's were 12% off. In amorphous InGaZnO₄, ZnGa₂O₄ and ZnAl₂O₄, seven separations of O 1s from a metal's line, less the same in that metal's own oxide, were 92% (0.23 eV) off in r²SCAN, which misses that bar, though the sources themselves scatter by 0.1 to 0.3 eV. The shifts of metal–metal bonds in GaSe and InSe had the right sign and were 33% too small, but are too few for a test. No shift at a vacancy or a hydride was checked.", "summary_of": "XPS shifts", "density_g/cm³": 5.53, "cells": 8, "the Ga 2p shift of a metal with a share of the trapped electrons at charge −1 (with two electrons trapped on metals), with the hole, in eV": {"values": 31, "how_many_of_those_are_of_a_form_that": {"lies over another that a wider search found at its site": 13, "is of a sort that in HSE06 is almost never as stable as charge +1, except in Ga-rich films with no In": 31, "leaves a lasting rearrangement of the film": 5, "is shallow in r²SCAN, and may ionise in a larger cell": 5}, "mean": {"r²SCAN": -0.6, "LAK": -0.62, "HSE06": -0.64}, "standard_deviation": {"r²SCAN": 0.28, "LAK": 0.29, "HSE06": 0.31}, "least": {"r²SCAN": -1.32, "LAK": -1.3, "HSE06": -1.47}, "most": {"r²SCAN": 0.17, "LAK": 0.18, "HSE06": 0.2}, "mean_by_the_atom's_neighbours,_or_for_a_hydroxyl's_H_by_its_O's": {"3 O (23 values)": {"r²SCAN": -0.6, "LAK": -0.62, "HSE06": -0.64}, "4 O (4 values)": {"r²SCAN": -0.55, "LAK": -0.54, "HSE06": -0.59}}}, "the Ga 2p shift of the nearest metal to an H on metal at charge +1, with the hole, in eV": {"values": 21, "mean": {"r²SCAN": 0.14, "LAK": 0.14, "HSE06": 0.14}, "standard_deviation": {"r²SCAN": 0.31, "LAK": 0.31, "HSE06": 0.34}, "least": {"r²SCAN": -0.48, "LAK": -0.46, "HSE06": -0.52}, "most": {"r²SCAN": 0.66, "LAK": 0.67, "HSE06": 0.72}, "mean_by_the_atom's_neighbours,_or_for_a_hydroxyl's_H_by_its_O's": {"3 O and 1 H (14 values)": {"r²SCAN": 0.23, "LAK": 0.22, "HSE06": 0.24}, "4 O and 1 H (7 values)": {"r²SCAN": -0.04, "LAK": -0.01, "HSE06": -0.06}}}, "the Ga 2p shift of the nearest metal to an H on metal at charge −1 (with two electrons trapped on metals), with the hole, in eV": {"values": 19, "how_many_of_those_are_of_a_form_that": {"lies over another that a wider search found at its site": 8, "is of a sort that in HSE06 is almost never as stable as charge +1, except in Ga-rich films with no In": 19, "leaves a lasting rearrangement of the film": 3, "is shallow in r²SCAN, and may ionise in a larger cell": 3}, "mean": {"r²SCAN": -0.26, "LAK": -0.26, "HSE06": -0.29}, "standard_deviation": {"r²SCAN": 0.3, "LAK": 0.3, "HSE06": 0.32}, "least": {"r²SCAN": -0.74, "LAK": -0.76, "HSE06": -0.79}, "most": {"r²SCAN": 0.34, "LAK": 0.37, "HSE06": 0.35}, "mean_by_the_atom's_neighbours,_or_for_a_hydroxyl's_H_by_its_O's": {"3 O and 1 H (13 values)": {"r²SCAN": -0.22, "LAK": -0.24, "HSE06": -0.25}, "4 O and 1 H (6 values)": {"r²SCAN": -0.34, "LAK": -0.33, "HSE06": -0.37}}}, "the In 3d shift of a metal with a share of the trapped electrons at charge −1 (with two electrons trapped on metals), with the hole, in eV": {"values": 11, "how_many_of_those_are_of_a_form_that": {"lies over another that a wider search found at its site": 6, "is of a sort that in HSE06 is almost never as stable as charge +1, except in Ga-rich films with no In": 11, "leaves a lasting rearrangement of the film": 1, "is shallow in r²SCAN, and may ionise in a larger cell": 2}, "mean": {"r²SCAN": -0.6, "LAK": -0.58, "HSE06": -0.66}, "standard_deviation": {"r²SCAN": 0.4, "LAK": 0.4, "HSE06": 0.45}, "least": {"r²SCAN": -1.4, "LAK": -1.35, "HSE06": -1.63}, "most": {"r²SCAN": 0.08, "LAK": 0.12, "HSE06": 0.08}, "mean_by_the_atom's_neighbours,_or_for_a_hydroxyl's_H_by_its_O's": {"4 O (5 values)": {"r²SCAN": -0.36, "LAK": -0.33, "HSE06": -0.4}, "5 O (3 values)": {"r²SCAN": -0.88, "LAK": -0.86, "HSE06": -1.0}}}, "the O 1s shift of the most changed O within 4 Å at charge +1, with the hole, in eV": {"values": 24, "how_many_of_those_are_of_a_form_that": {"leaves a lasting rearrangement of the film": 1}, "mean": {"r²SCAN": 0.37, "LAK": 0.38, "HSE06": 0.39}, "standard_deviation": {"r²SCAN": 0.47, "LAK": 0.48, "HSE06": 0.49}, "least": {"r²SCAN": -0.53, "LAK": -0.55, "HSE06": -0.54}, "most": {"r²SCAN": 1.03, "LAK": 1.04, "HSE06": 1.08}, "mean_by_the_atom's_neighbours,_or_for_a_hydroxyl's_H_by_its_O's": {"Ga2Zn (3 values)": {"r²SCAN": -0.12, "LAK": -0.13, "HSE06": -0.13}, "Ga3 (9 values)": {"r²SCAN": 0.56, "LAK": 0.57, "HSE06": 0.58}}}, "the O 1s shift of the most changed O within 4 Å at charge −1 (with two electrons trapped on metals), with the hole, in eV": {"values": 26, "how_many_of_those_are_of_a_form_that": {"lies over another that a wider search found at its site": 13, "is of a sort that in HSE06 is almost never as stable as charge +1, except in Ga-rich films with no In": 26, "leaves a lasting rearrangement of the film": 4, "is shallow in r²SCAN, and may ionise in a larger cell": 6}, "mean": {"r²SCAN": -0.34, "LAK": -0.35, "HSE06": -0.35}, "standard_deviation": {"r²SCAN": 0.51, "LAK": 0.52, "HSE06": 0.53}, "least": {"r²SCAN": -1.24, "LAK": -1.24, "HSE06": -1.3}, "most": {"r²SCAN": 0.92, "LAK": 0.93, "HSE06": 0.94}, "mean_by_the_atom's_neighbours,_or_for_a_hydroxyl's_H_by_its_O's": {"Ga2Zn (5 values)": {"r²SCAN": -0.38, "LAK": -0.42, "HSE06": -0.43}, "Ga3 (4 values)": {"r²SCAN": 0.09, "LAK": 0.08, "HSE06": 0.09}, "InGa2 (6 values)": {"r²SCAN": -0.46, "LAK": -0.47, "HSE06": -0.47}}}, "the Zn 2p shift of a metal with a share of the trapped electrons at charge −1 (with two electrons trapped on metals), with the hole, in eV": {"values": 4, "how_many_of_those_are_of_a_form_that": {"is shallow in r²SCAN, and may ionise in a larger cell": 1, "is of a sort that in HSE06 is almost never as stable as charge +1, except in Ga-rich films with no In": 4, "leaves a lasting rearrangement of the film": 1, "lies over another that a wider search found at its site": 2}, "mean": {"r²SCAN": -0.04, "LAK": -0.08, "HSE06": -0.09}, "standard_deviation": {"r²SCAN": 0.37, "LAK": 0.39, "HSE06": 0.4}, "least": {"r²SCAN": -0.51, "LAK": -0.57, "HSE06": -0.59}, "most": {"r²SCAN": 0.4, "LAK": 0.38, "HSE06": 0.39}}, "the Zn 2p shift of the nearest metal to an H on metal at charge −1 (with two electrons trapped on metals), with the hole, in eV": {"values": 6, "how_many_of_those_are_of_a_form_that": {"is shallow in r²SCAN, and may ionise in a larger cell": 2, "lies over another that a wider search found at its site": 4, "is of a sort that in HSE06 is almost never as stable as charge +1, except in Ga-rich films with no In": 6, "leaves a lasting rearrangement of the film": 1}, "mean": {"r²SCAN": 0.02, "LAK": -0.01, "HSE06": -0.01}, "standard_deviation": {"r²SCAN": 0.4, "LAK": 0.42, "HSE06": 0.41}, "least": {"r²SCAN": -0.61, "LAK": -0.65, "HSE06": -0.68}, "most": {"r²SCAN": 0.51, "LAK": 0.55, "HSE06": 0.49}, "mean_by_the_atom's_neighbours,_or_for_a_hydroxyl's_H_by_its_O's": {"3 O and 1 H (3 values)": {"r²SCAN": 0.11, "LAK": 0.07, "HSE06": 0.08}, "4 O and 1 H (3 values)": {"r²SCAN": -0.07, "LAK": -0.08, "HSE06": -0.11}}}, "the change from the perfect film in the mean initial-state shift of the O within 4 Å of the defect at charge +1, in eV": {"values": 24, "how_many_of_those_are_of_a_form_that": {"leaves a lasting rearrangement of the film": 1}, "mean": {"r²SCAN": 0.13}, "standard_deviation": {"r²SCAN": 0.13}, "least": {"r²SCAN": -0.3}, "most": {"r²SCAN": 0.3}}, "the change from the perfect film in the mean initial-state shift of the O within 4 Å of the defect at charge −1 (with two electrons trapped on metals), in eV": {"values": 26, "how_many_of_those_are_of_a_form_that": {"lies over another that a wider search found at its site": 13, "is of a sort that in HSE06 is almost never as stable as charge +1, except in Ga-rich films with no In": 26, "leaves a lasting rearrangement of the film": 4, "is shallow in r²SCAN, and may ionise in a larger cell": 6}, "mean": {"r²SCAN": -0.08}, "standard_deviation": {"r²SCAN": 0.08}, "least": {"r²SCAN": -0.22}, "most": {"r²SCAN": 0.06}}, "the change from the perfect film in the number of the cell's O with an initial-state shift of over +0.8 eV at charge +1": {"values": 24, "how_many_of_those_are_of_a_form_that": {"leaves a lasting rearrangement of the film": 1}, "mean": {"r²SCAN": 0.58}, "standard_deviation": {"r²SCAN": 1.21}, "least": {"r²SCAN": -2.0}, "most": {"r²SCAN": 3.0}}, "the change from the perfect film in the number of the cell's O with an initial-state shift of over +0.8 eV at charge −1 (with two electrons trapped on metals)": {"values": 26, "how_many_of_those_are_of_a_form_that": {"lies over another that a wider search found at its site": 13, "is of a sort that in HSE06 is almost never as stable as charge +1, except in Ga-rich films with no In": 26, "leaves a lasting rearrangement of the film": 4, "is shallow in r²SCAN, and may ionise in a larger cell": 6}, "mean": {"r²SCAN": -0.08}, "standard_deviation": {"r²SCAN": 1.16}, "least": {"r²SCAN": -3.0}, "most": {"r²SCAN": 4.0}}}